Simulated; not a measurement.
{"formula": "Sc2Rh5Te", "space_group": "Pbam", "property": "optical response and colour of a metal", "method": {"name": "r²SCAN", "program": "dft", "known_error": "In our tests on 21 metals, its reflectance near 633 nm missed the measured one by 4 percentage points in the median, but by 19 to 28 in copper, TiN and AuAl₂, and in an earlier test by 38 in VN."}, "notes": ["The spectrum is that of independent particles, without local fields or spin–orbit coupling. The free electrons' damping isn't calculated, but taken as 0.1 eV. The transitions between bands are smeared by 0.1 eV, and their lifetimes, which would smooth peaks and dips, are left out.", "A reflectance is a flat surface's at normal incidence, and the colour is that of its mirror reflection in daylight. They and ε are means over polarisations. The film is free-standing and has that mean ε, and the sunlight is AM1.5G. The sphere is far smaller than the wavelength, and a value for a range is a mean over photon energy.", "The lowest plasmon is taken as the first energy at which ε₁ rises through zero with an ε₂ under 2, or under 5 if that zero is sharp. The strongest peak of energy loss can lie far higher. Over 8 eV ε₁ often grazes zero, so the plasmon can be many eV wide, and another zero could have counted. Its energy hasn't been tested against measurement."], "values": {"unscreened_plasma_energy_of_free_electrons_eV": 2.47, "least_unscreened_plasma_energy_over_polarisations_eV": 1.69, "polarisation_of_plasmon_and_onset": "along c", "lowest_plasmon_eV": 12.42, "interband_onset_eV": null, "reflectance_percent": {"450 nm": 54, "550 nm": 59, "633 nm": 58, "650 nm": 58}, "permittivity_at_633_nm": {"ε1": 5.1, "ε2": 31}, "interband_ε2": {"0.5 eV": 35, "0.75 eV": 33, "1 eV": 34, "1.25 eV": 36, "1.5 eV": 36, "2 eV": 30, "3 eV": 17, "5 eV": 11}, "colour_CIELAB": {"L*": 81, "a*": -2, "b*": 4, "C*": 4}, "sunlight_absorbed_by_an_opaque_piece_percent": 42, "daylight_through_a_10_nm_film_percent": 15, "width_of_hyperbolic_range_eV": 0.0, "absorption_of_a_small_sphere_in_water_um2_per_um3": {"400 to 700 nm": 11, "700 to 1350 nm": 3.3}, "mean_interband_ε2_from_800_to_2500_nm": 35}, "structure": {"cell": {"a": 5.567, "b": 10.93, "c": 4.098}, "sites": [["Sc", "4g", 0.1801, 0.1428, 0], ["Rh", "2b", 0, 0, 0.5], ["Rh", "4g", 0.2028, 0.3867, 0], ["Rh", "4h", 0.058, 0.7462, 0.5], ["Te", "2d", 0, 0.5, 0.5]], "relaxed_in": "r²SCAN", "starting_structure": "a guess, made by putting other elements into another crystal's structure, and relaxing or resizing it with learned potentials"}, "ground_state": {"method": "r²SCAN", "program": "dft", "energy_above_hull_meV_per_atom": 0, "magnetic_order": "none"}, "notes_on_the_results": {"notes": ["The free electrons' plasma energy is 2.47 eV (2.8 along a, 1.7 along b and 2.8 along c). The plasmon is given for light polarised along c, where the crystal conducts best. That polarisation's ε₁ first rises through zero at 0.46 eV, but with an ε₂ of 49 that is too damped to count as a plasmon. The lowest zero that is sharp, or has little loss, is the plasmon at 12.42 eV.", "For light polarised along c, the ε₂ of the transitions between bands is already over 1 at 0.3 eV, the lowest energy that is looked at, so no onset is given. A clear window, in which it stays under 1 just above the plasmon, is looked for only where the plasmon lies under 5 eV.", "At 633 nm, depending on the polarisation, it reflects 61% along a, 60% along b and 53% along c, a contrast of 8 points.", "The absorption of a small sphere of it in water has no strong, clear peak between 0.5 and 5 eV, but rises to 47 μm² per μm³ by 5 eV. The sphere's plasmon needs ε₁ near −3.5 and a small ε₂.", "From 2.15 eV to 3.56 eV, ε₁ is negative for one polarisation and positive for another, and that is the widest of several such stretches. But to count as hyperbolic it has to be larger in size than ε₂ in both, and no such range is 0.05 eV wide. Within that stretch it comes nearest at 2.68 eV, where ε is −3.0 + 18i along a, −3.2 + 22i along b and 3.2 + 19i along c."]}, "run_times": {"this_property": ["r²SCAN single point with independent-particle optics (16 atoms, 240 k-points, 120-point k-mesh for the optics, 270 bands, k·p interpolation between the k-points): 5.2 min on 4 vCPUs (AMD EPYC)."]}}